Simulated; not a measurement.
{"formula": "YMg2Pt9", "space_group": "R-3m", "property": "plasma frequency and Fermi velocity", "method": {"name": "r²SCAN", "program": "The DFT code and BoltzTraP2 26.3.1", "known_error": "In our tests on 28 metals, its plasma frequencies missed the measured ones by 13% in the median and were mostly too high, most of all in the magnets Fe and FeSn, at 1.7 and 2.6 times the measured."}, "notes": ["BoltzTraP2 interpolated the bands from 728 irreducible k-points. The sums over the Fermi surface are at 300 K, without spin–orbit coupling. The plasma frequency is Drude's, unscreened. All electrons are taken to have one mean free path λ, which isn't calculated. Correlations that make electrons heavier are left out."], "caution": "The crystal's structure or ground state is in some doubt; see the notes after the results.", "values": {"plasma_frequency_eV": 3.75, "rms_fermi_velocity_1e5_m_per_s": 3.75, "resistivity_times_mean_free_path_1e-16_ohm_m2": 14.9, "lowest_plasma_frequency_eV": 2.59, "highest_plasma_frequency_eV": 4.21, "resistivity_times_mean_free_path_along_best_axis_1e-16_ohm_m2": 12.8, "resistivity_times_mean_free_path_along_worst_axis_1e-16_ohm_m2": 22.1}, "structure": {"cell": {"a": 5.281, "c": 26.176}, "sites": [["Y", "3a", 0, 0, 0], ["Mg", "6c", 0, 0, 0.1443], ["Pt", "3b", 0, 0, 0.5], ["Pt", "6c", 0, 0, 0.3333], ["Pt", "18h", 0.1644, 0.8356, 0.2469]], "relaxed_in": "r²SCAN", "starting_structure": "a guess, made by putting other elements into a known structure and scaling its cell"}, "ground_state": {"method": "r²SCAN", "program": "dft", "energy_above_hull_meV_per_atom": 102, "magnetic_order": "none"}, "notes_on_the_results": {"notes": ["The plasma frequency is 4.21 eV in the ab plane and 2.59 along c, with a root mean square of 3.75. On their own k-mesh, these sums have 0.67 states per eV and atom at the Fermi level.", "The resistivity times λ is 12.8 × 10⁻¹⁶ Ω m² in the ab plane and 22.1 along c, with a harmonic mean of 14.9.", "The remaining notes are on the crystal's structure and ground state.", "Another structure of this formula, one from Alexandria in space group P4/mmm, lies 91 meV per atom below the crystal."]}, "run_times": {"this_property": ["r²SCAN single point with band energies (12 atoms, 256 k-points, bands at 48 k-points): 27 s on 4 vCPUs (Intel Xeon).", "r²SCAN single point with band energies, 6 runs (12 atoms, 256 k-points): from 15 s (bands at 132 k-points) to 46 s (bands at 728 k-points) on 16 vCPUs, summing to 2.5 min.", "BoltzTraP2, band interpolation and Boltzmann transport, 4 runs (12 atoms, 8 bands): from 3 s (48 irreducible k-points) to 5 s (728 irreducible k-points) on 4 vCPUs (AMD EPYC), summing to 16 s.", "Together these used 43 vCPU-minutes."]}}